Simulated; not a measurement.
{"formula": "SrGeVO5", "space_group": "C2/c", "property": "effective masses", "method": {"name": "r²SCAN+U without spin–orbit coupling or phonons, as the bare bands' conductivity masses, averaged over each edge's carriers at 300 K", "program": "The DFT code and BoltzTraP2 26.3.1"}, "notes": ["A carrier's mass is the harmonic mean over directions.", "The distance to the next band is the least at one k-point, among the states within 0.1 eV of the edge.", "The moments are held in their order, which a real crystal may have lost at 300 K. Another order, even of nearly the same energy, can halve or double a heavy mass.", "Values are capped at 50 mₑ. A heavier mass is only rough, and the interpolation's noise can make it far too light.", "These masses can depend strongly on the U, and with the same U two codes differed by a quarter in one of our tests. Real carriers in such a crystal may hop as small polarons, which are left out.", "The remaining notes are on the crystal's structure and ground state.", "r²SCAN+U can choose the wrong magnetic order, or give one to a crystal that really has none.", "A U can give moments to a compound with one d electron that really has none, as it does the metal SrVO₃, and VO₂, whose ions really pair."], "caution": "Some of these results are doubtful; see the notes after them.", "structure": {"cell": {"a": 6.762, "b": 9.075, "c": 7.069, "beta": 112.95}, "sites": [["Sr", "4e", 0, 0.3318, 0.25], ["Ge", "4e", 0, 0.6884, 0.25], ["V", "4a", 0, 0, 0], ["O", "4e", 0, 0.0521, 0.25], ["O", "8f", 0.1007, 0.2028, 0.6024], ["O", "8f", 0.194, 0.4319, 0.9171]], "relaxed_in": "r²SCAN+U (U = 1 eV on V)", "starting_structure": "a calculated one from the Alexandria database"}, "values": {"electron_mass_mₑ": 1.8, "electron_masses_by_direction_mₑ": {"at 3° from c": 0.72, "at 3° from the normal to the bc plane": 3.7, "along b": "over 50"}, "electron_density_of_states_mass_mₑ": 3.5, "effective_density_of_conduction_states_at_300_K_per_cm3": 1.6e+20, "distance_to_the_next_conduction_band_of_its_spin_eV": 0.0, "hole_mass_mₑ": 6.1, "hole_masses_by_direction_mₑ": {"at 4° from the normal to the bc plane": 3.1, "along b": 11, "at 4° from c": 13}, "hole_density_of_states_mass_mₑ": 5.7, "effective_density_of_valence_states_at_300_K_per_cm3": 3.4e+20, "distance_to_the_next_valence_band_of_its_spin_eV": 0.01}, "ground_state": {"method": "r²SCAN+U", "program": "dft", "energy_above_hull_meV_per_atom": 1, "magnetic_order": "antiferromagnetic"}, "notes_on_the_results": {"notes": ["Electrons: 0.72 mₑ at 3° from c, 3.72 at 3° from the normal to the bc plane and 300 along b, with a harmonic mean of 1.81. Their density-of-states mass, with all bands and valleys, is 3.48 mₑ. At the edge's own wavevector, the next band of its spin lies 0.07 eV higher. Among the states within 0.1 eV of the edge, that vertical distance falls to zero.", "The gap of these bands, 0.85 eV, is well under HSE06's, 2.36, but HSE06 can overstate the gaps of such compounds, so either may be the nearer.", "The magnetic cell is twice as large as the crystal's primitive cell. That folds the bands, so the next band can be the same one, brought from another wavevector."], "on_the_method": {"known_error": "We have no test on magnets or on bands as narrow as its holes', whose masses depend strongly on the functional and the U, and whose real carriers often hop as small polarons."}}, "run_times": {"this_property": ["r²SCAN+U single point with band energies, 5 runs (32 atoms, 96 k-points, spin-polarised): from 58 s (bands at 50 k-points) to 2.6 min (bands at 262 k-points) on 16 vCPUs (AMD EPYC), summing to 11 min.", "BoltzTraP2, band interpolation and Boltzmann transport (32 atoms, 8 bands, 563 irreducible k-points): 5 s on 4 vCPUs (AMD EPYC).", "Together these used 3.0 vCPU-hours."]}}